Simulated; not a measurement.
{"formula": "Pt5InGa", "space_group": "P4/mmm", "property": "electric field gradients and quadrupole couplings", "method": {"name": "r²SCAN", "program": "dft", "known_error": "These runs use's own PAW data, which differ from the ground state's."}, "notes": ["The gradients are for atoms at rest. Vzz is the tensor's principal value of largest size. A coupling is the size of eQVzz/h, for the isotope's tabulated quadrupole moment Q (Stone, IAEA, INDC(NDS)-0833, 2021). A site's number counts its element's sites in the structure's order.", "Spin–orbit coupling is left out, which can move the gradients at and beside Pt and In. In our tests it moved some heavy elements' by next to nothing, and Bi's in Bi₂Se₃ by over half."], "caution": "Some of these results are doubtful; see the notes after them.", "values": {"sites": {"Pt1": {"Vzz_1e21_V_per_m2": -10.4, "asymmetry": 0.0, "Vzz_axis": "along c"}, "Pt2": {"Vzz_1e21_V_per_m2": -8.49, "asymmetry": 0.2, "Vzz_axis": "at right angles to c"}, "In": {"Vzz_1e21_V_per_m2": -0.68, "asymmetry": 0.0, "isotope": "115In", "quadrupole_coupling_size_MHz": 12.7, "highest_NQR_line_MHz": 2.12}, "Ga": {"Vzz_1e21_V_per_m2": -0.6, "asymmetry": 0.0, "isotope": "69Ga", "quadrupole_coupling_size_MHz": 2.46, "highest_NQR_line_MHz": 1.23}}}, "structure": {"cell": {"a": 3.981, "c": 7.238}, "sites": [["Pt", "1a", 0, 0, 0], ["Pt", "4i", 0, 0.5, 0.2835], ["In", "1c", 0.5, 0.5, 0], ["Ga", "1b", 0, 0, 0.5]], "relaxed_in": "r²SCAN", "starting_structure": "a calculated one from the Alexandria database"}, "ground_state": {"method": "r²SCAN", "program": "dft", "energy_above_hull_meV_per_atom": 66, "magnetic_order": "none"}, "notes_on_the_results": {"notes": ["By Löwdin's projections in the DFT code, Pt1's d orbitals hold 9.10 electrons, and dxy + dx²−y² − (dxz + dyz)/2 − dz² is +0.03, with z along the axis of Vzz; Pt2's d orbitals hold 9.04 electrons, and dxy + dx²−y² − (dxz + dyz)/2 − dz² is +0.10, with z along the axis of Vzz. These counts move charge from anions to cations, so they compare only between sites with like neighbours, and to about 0.03 electron. A positive imbalance makes Vzz more positive, but uneven p orbitals, which aren't counted, often outweigh it.", "The gradient at Pt1 and Pt2 is what is left of large parts that cancel.", "At In and Ga, a coarser mesh of k-points may change the gradient by up to a quarter, or by 0.04 × 10²¹ V/m² where it is small.", "We haven't compared a gradient at Pt1 and Pt2 with measurement, so the known error doesn't cover it."]}, "run_times": {"this_property": ["r²SCAN single point with electric field gradients (7 atoms, 3,388 k-points): 2.4 min on 4 vCPUs (Intel Xeon).", "r²SCAN single point with electric field gradients on a coarser k-mesh as a check (7 atoms, 1,536 k-points): 11 s on 4 vCPUs (AMD EPYC).", "r²SCAN single point (7 atoms, 810 k-points): 12 s on 4 vCPUs (AMD EPYC).", "Together these used 11 vCPU-minutes."]}}